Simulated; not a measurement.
{"material": "TiNi₂Ga on GaSb(001)", "family": "metallic compounds on III–V and II–VI semiconductors", "design": {"semiconductor": "GaSb", "face": "(001)", "contact": "TiNi2Ga"}, "name": "TiNi₂Ga on GaSb(001)", "semiconductor": "GaSb", "semiconductor_face": "(001)", "contact": "TiNi2Ga", "contact_structure": "relaxed from COD 1522461", "contact_space_group": "Fm-3m", "spin": "none, so any magnetic order is left out", "terminating_element": null, "segregated_element": null, "method": "Periodic cells of alternating semiconductor and contact, each with two interfaces and its own orientation of the contact, which takes the strain. The learned potential PET-MAD chose each cell's endings and arrangement. Our DFT code then relaxed all but the semiconductor's middle in r²SCAN (PAW, 480 eV). A barrier joins r²SCAN's Fermi level to the bulk's HSE06 band edges through the electrostatic potential in that middle, with spin–orbit coupling in the valence edge. It and the interface energy are means of the cell's two interfaces. The interface energy is against the bulk semiconductor and the strained contact, whose strain energy is the learned potential's, at the chemical potentials given, which are in the middle of any range that is left free, and against the pure element for any added atoms. That with no reservoir has each cell at the potentials that favour it least, of those that the two crystals allow. A relaxation has settled once its forces are under 0.12 eV/Å and the next step promises under 0.03 eV, or once they are under 0.35 eV/Å and two steps have gained under 0.03 eV.", "check_against_measurements": {"summary": "This method failed its comparison with measurements on such contacts. Against 47 published barriers of cleanly laid contacts on III–V crystals, nearly all pure metals and two on an antimony-covered face, it was 0.30 eV off (root mean square), and 0.19 eV too low on average. The difference between two contacts on one crystal was 0.22 eV off, which is worse than the 0.17 eV of predicting none, though the difference between two semiconductors under one metal did beat that. These compounds, the ordered alloys and interface energies are unchecked. So these values are this method's, and aren't known to be a real contact's.", "properties": {}}, "notes": ["every interface is clean and at 0 K; the search lets the outer 3 to 4 Å of each crystal mix, which for a reactive metal can take up most or all of the contact, as that may be only 11 Å thick", "the search is short and can miss the lowest arrangement, and the barriers have no image lowering or band bending", "the k-mesh is shifted to leave out the zone's centre, so states at a band's very edge aren't sampled; a negative barrier means that the Fermi level lies in the band, and its size is rough", "VASP supplied the band edges' small steps from the k-mesh to the true extrema, and the spin–orbit shift"], "electron_barrier_eV": 0.38, "hole_barrier_eV": 0.16, "hse06_band_gap_eV": 0.54, "interface_energy_J_per_m2": 0.9, "interface_energy_with_no_reservoir_J_per_m2": 0.99, "values_are": "means over the cells", "cells_without_a_result": 0, "barrier_standard_error_eV": 0.1, "barrier_standard_error_is": "from the 0.14 eV by which such a contact's cells usually scatter", "chemical_potentials_against_the_elements_eV": {"Ga": -0.23, "Sb": -0.23, "Ti": -1.0, "Ni": -0.5}, "cells": [{"contact_face": "(100)", "contact_strains_percent": [5.1, 5.1], "area_angstrom2": 37.6, "formula": "Ga26Ni19Sb16Ti10", "electron_barrier_eV": 0.29, "hole_barrier_eV": 0.24, "interface_energy_J_per_m2": 0.77, "k_mesh": [4, 4, 1], "largest_force_eV_per_angstrom": 0.052, "relaxation_settled": true, "thickest_mixed_layer_angstrom": 0.0, "contact_atoms": 39, "contact_atoms_over_3.6_angstrom_from_the_semiconductors": 28, "structure_from_the_learned_potential": {"lattice_angstrom": [[4.336, 4.336, 0.0], [-4.336, 4.336, 0.0], [2.16, 2.114, 38.206]], "species": ["Ni", "Ni", "Ni", "Ni", "Ga", "Ti", "Ti", "Ga", "Ni", "Ni", "Ga", "Sb", "Sb", "Ga", "Ga", "Sb", "Sb", "Ga", "Ga", "Sb", "Sb", "Ga", "Ga", "Sb", "Sb", "Ga", "Ga", "Sb", "Sb", "Ga", "Ga", "Sb", "Sb", "Ga", "Ga", "Sb", "Sb", "Ga", "Ga", "Sb", "Sb", "Ga", "Ni", "Ga", "Ga", "Ti", "Ti", "Ni", "Ni", "Ni", "Ni", "Ga", "Ga", "Ti", "Ti", "Ni", "Ni", "Ni", "Ni", "Ga", "Ga", "Ti", "Ti", "Ni", "Ni", "Ni", "Ni", "Ga", "Ga", "Ti", "Ti"], "cartesian_positions_angstrom": [[0.014, 4.446, -14.297], [0.012, 0.167, -14.271], [2.111, 2.102, -14.235], [-2.121, 2.102, -14.236], [-0.0, 6.592, -12.981], [-2.159, 4.324, -12.881], [2.17, 4.324, -12.88], [0.001, 2.238, -12.743], [-2.102, 6.509, -11.573], [2.114, 6.51, -11.575], [0.008, 6.49, -10.435], [-2.173, 4.343, -10.08], [2.17, 4.342, -10.079], [-0.002, 4.313, -8.47], [-0.002, 0.024, -8.466], [-0.001, 2.17, -6.906], [-0.0, 6.504, -6.909], [-2.168, 2.168, -5.366], [2.168, 2.168, -5.366], [-2.168, 4.336, -3.833], [2.168, 4.336, -3.833], [0.0, 0.0, -2.3], [0.0, 4.336, -2.3], [0.0, 2.168, -0.766], [0.0, 6.504, -0.766], [-2.168, 2.168, 0.766], [2.168, 2.168, 0.766], [-2.168, 4.336, 2.3], [2.168, 4.336, 2.3], [0.0, 0.0, 3.833], [0.0, 4.336, 3.833], [0.0, 2.168, 5.366], [0.0, 6.504, 5.366], [-2.168, 2.164, 6.887], [2.168, 2.165, 6.917], [2.166, 4.354, 8.437], [-2.17, 4.312, 8.439], [-0.003, 0.011, 9.98], [-0.002, 4.346, 9.98], [-0.223, 6.512, 11.515], [0.223, 2.176, 11.517], [2.167, 6.466, 12.825], [-2.167, 6.461, 13.176], [2.163, 4.305, 14.343], [-2.173, 4.357, 14.364], [0.021, 2.048, 14.381], [-0.018, 6.381, 14.38], [-2.163, 2.295, 15.792], [2.169, 2.281, 15.755], [-0.002, 4.174, 15.769], [-0.012, 8.511, 15.768], [0.003, 6.395, 17.125], [-0.002, 2.058, 17.126], [2.16, 4.401, 17.106], [-2.176, 4.391, 17.11], [-0.01, 8.535, 18.502], [-0.008, 4.199, 18.503], [2.17, 6.599, 18.507], [-2.165, 6.606, 18.478], [-2.176, 4.393, 19.85], [2.16, 4.392, 19.857], [-0.003, 2.079, 19.857], [-0.0, 6.415, 19.856], [-2.164, 6.592, 21.207], [2.171, 6.599, 21.224], [-0.017, 4.209, 21.225], [-0.006, 8.544, 21.225], [-0.002, 6.416, 22.591], [0.006, 2.079, 22.591], [2.157, 4.385, 22.604], [-2.179, 4.397, 22.576]]}, "structure_relaxed_in_r2scan": {"lattice_angstrom": [[4.336, 4.336, 0.0], [-4.336, 4.336, 0.0], [2.163, 2.046, 37.992]], "species": ["Ni", "Ni", "Ni", "Ni", "Ga", "Ti", "Ti", "Ga", "Ni", "Ni", "Ga", "Sb", "Sb", "Ga", "Ga", "Sb", "Sb", "Ga", "Ga", "Sb", "Sb", "Ga", "Ga", "Sb", "Sb", "Ga", "Ga", "Sb", "Sb", "Ga", "Ga", "Sb", "Sb", "Ga", "Ga", "Sb", "Sb", "Ga", "Ga", "Sb", "Sb", "Ga", "Ni", "Ga", "Ga", "Ti", "Ti", "Ni", "Ni", "Ni", "Ni", "Ga", "Ga", "Ti", "Ti", "Ni", "Ni", "Ni", "Ni", "Ga", "Ga", "Ti", "Ti", "Ni", "Ni", "Ni", "Ni", "Ga", "Ga", "Ti", "Ti"], "cartesian_positions_angstrom": [[0.0, 4.677, -14.296], [-0.0, 0.325, -14.268], [2.142, 2.044, -14.183], [-2.141, 2.045, -14.183], [0.0, 6.75, -12.935], [-2.148, 4.31, -12.87], [2.148, 4.31, -12.87], [0.0, 2.338, -12.746], [-2.114, 6.497, -11.594], [2.114, 6.497, -11.594], [0.0, 6.452, -10.396], [-2.164, 4.322, -10.08], [2.166, 4.322, -10.08], [0.001, 4.318, -8.458], [0.001, -0.024, -8.471], [0.0, 2.147, -6.921], [0.0, 6.492, -6.882], [-2.168, 2.168, -5.366], [2.168, 2.168, -5.366], [-2.168, 4.336, -3.833], [2.168, 4.336, -3.833], [0.0, 0.0, -2.3], [0.0, 4.336, -2.3], [0.0, 2.168, -0.766], [0.0, 6.504, -0.766], [-2.168, 2.168, 0.766], [2.168, 2.168, 0.766], [-2.168, 4.336, 2.3], [2.168, 4.336, 2.3], [0.0, 0.0, 3.833], [0.0, 4.336, 3.833], [0.0, 2.168, 5.366], [0.0, 6.504, 5.366], [-2.168, 2.169, 6.889], [2.168, 2.167, 6.911], [2.165, 4.351, 8.441], [-2.171, 4.321, 8.443], [-0.004, 0.011, 9.984], [-0.002, 4.348, 9.984], [-0.213, 6.517, 11.541], [0.204, 2.181, 11.541], [2.164, 6.482, 12.85], [-2.173, 6.462, 13.166], [2.164, 4.338, 14.34], [-2.173, 4.392, 14.349], [0.036, 1.976, 14.41], [-0.045, 6.312, 14.41], [-2.173, 2.382, 15.68], [2.163, 2.391, 15.762], [-0.002, 4.104, 15.767], [-0.008, 8.44, 15.767], [0.003, 6.319, 17.081], [-0.013, 1.983, 17.081], [2.163, 4.521, 17.082], [-2.173, 4.494, 17.072], [-0.003, 8.404, 18.469], [-0.007, 4.068, 18.469], [2.163, 6.717, 18.414], [-2.173, 6.728, 18.402], [-2.173, 4.492, 19.752], [2.163, 4.488, 19.769], [-0.004, 1.923, 19.762], [-0.006, 6.26, 19.762], [-2.173, 6.733, 21.104], [2.163, 6.723, 21.089], [-0.006, 4.069, 21.09], [-0.003, 8.406, 21.09], [0.0, 6.321, 22.44], [-0.011, 1.985, 22.44], [2.163, 4.529, 22.464], [-2.173, 4.524, 22.417]]}}, {"contact_face": "(110)", "contact_strains_percent": [5.1, -0.9], "area_angstrom2": 75.2, "formula": "Ga53Ni43Sb32Ti21", "electron_barrier_eV": 0.47, "hole_barrier_eV": 0.07, "interface_energy_J_per_m2": 1.04, "rough_electron_barriers_at_the_semiconductors_upper_and_lower_faces_from_the_field_in_its_middle_eV": [0.58, 0.36], "k_mesh": [4, 2, 1], "largest_force_eV_per_angstrom": 0.105, "relaxation_settled": true, "thickest_mixed_layer_angstrom": 0.0, "contact_atoms": 85, "contact_atoms_over_3.6_angstrom_from_the_semiconductors": 60, "structure_from_the_learned_potential": {"lattice_angstrom": [[4.336, 4.336, 0.0], [-8.672, 8.672, 0.0], [2.245, -2.366, 38.605]], "species": ["Ti", "Ti", "Ti", "Ni", "Ga", "Ga", "Ga", "Ni", "Ni", "Ni", "Ni", "Ni", "Ga", "Ga", "Ga", "Ni", "Ni", "Ni", "Ni", "Ni", "Ni", "Ti", "Ti", "Ti", "Ni", "Ga", "Ga", "Sb", "Sb", "Sb", "Sb", "Ga", "Ga", "Ga", "Ga", "Sb", "Sb", "Sb", "Sb", "Ga", "Ga", "Ga", "Ga", "Sb", "Sb", "Sb", "Sb", "Ga", "Ga", "Ga", "Ga", "Sb", "Sb", "Sb", "Sb", "Ga", "Ga", "Ga", "Ga", "Sb", "Sb", "Sb", "Sb", "Ga", "Ga", "Ga", "Ga", "Sb", "Sb", "Sb", "Sb", "Ga", "Ga", "Ga", "Ga", "Sb", "Sb", "Sb", "Sb", "Ga", "Ga", "Ga", "Ga", "Sb", "Ga", "Sb", "Sb", "Sb", "Ga", "Ti", "Ti", "Ti", "Ni", "Ni", "Ni", "Ni", "Ni", "Ni", "Ga", "Ga", "Ga", "Ni", "Ga", "Ni", "Ni", "Ni", "Ni", "Ni", "Ga", "Ga", "Ti", "Ti", "Ti", "Ni", "Ni", "Ni", "Ni", "Ni", "Ni", "Ga", "Ga", "Ga", "Ti", "Ti", "Ti", "Ni", "Ni", "Ni", "Ni", "Ni", "Ni", "Ga", "Ga", "Ga", "Ti", "Ti", "Ti", "Ni", "Ni", "Ni", "Ni", "Ni", "Ni", "Ga", "Ga", "Ga", "Ti", "Ti", "Ti"], "cartesian_positions_angstrom": [[-3.488, 8.356, -14.618], [-0.566, 5.442, -14.571], [2.296, 2.551, -14.548], [-3.152, 5.772, -14.588], [-2.754, 3.281, -14.495], [-5.65, 6.163, -14.529], [0.134, 0.381, -14.472], [-0.873, 8.047, -14.522], [-3.759, 10.961, -14.505], [-6.077, 8.609, -14.447], [2.021, 5.173, -14.402], [-0.316, 2.807, -14.407], [-2.022, 6.895, -12.672], [-4.885, 9.804, -12.619], [0.825, 3.998, -12.578], [-4.469, 7.333, -12.638], [-1.584, 4.412, -12.58], [3.289, 3.562, -12.551], [0.408, 6.473, -12.556], [1.292, 1.519, -12.554], [-2.488, 9.317, -12.59], [-4.138, 4.784, -12.542], [-7.168, 7.679, -12.406], [-1.258, 1.747, -12.352], [-0.896, 7.987, -10.66], [-0.862, 5.598, -10.56], [-3.288, 8.084, -10.578], [-5.699, 6.206, -10.556], [-2.631, 3.288, -10.434], [2.392, 3.732, -10.115], [-6.753, 9.471, -10.062], [0.074, 4.383, -8.587], [-4.504, 8.7, -8.549], [-0.226, 8.518, -8.461], [-0.008, 0.046, -8.38], [-0.044, 2.246, -6.928], [0.025, 6.429, -6.846], [-4.352, 6.479, -6.975], [-4.301, 10.829, -6.92], [-6.504, 6.504, -5.366], [2.168, 2.168, -5.366], [-2.168, 2.168, -5.366], [-2.168, 6.504, -5.366], [-6.504, 8.672, -3.833], [2.168, 4.336, -3.833], [-2.168, 4.336, -3.833], [-2.168, 8.672, -3.833], [-4.336, 4.336, -2.3], [-4.336, 8.672, -2.3], [0.0, 0.0, -2.3], [0.0, 4.336, -2.3], [-4.336, 6.504, -0.766], [-4.336, 10.84, -0.766], [0.0, 2.168, -0.766], [0.0, 6.504, -0.766], [-2.168, 2.168, 0.766], [-2.168, 6.504, 0.766], [-6.504, 6.504, 0.766], [2.168, 2.168, 0.766], [-2.168, 4.336, 2.3], [-2.168, 8.672, 2.3], [-6.504, 8.672, 2.3], [2.168, 4.336, 2.3], [0.0, 0.0, 3.833], [0.0, 4.336, 3.833], [-4.336, 4.336, 3.833], [-4.336, 8.672, 3.833], [0.0, 2.168, 5.366], [0.0, 6.504, 5.366], [-4.336, 6.504, 5.366], [-4.336, 10.84, 5.366], [-6.544, 6.478, 6.918], [2.163, 2.174, 6.983], [-2.176, 2.142, 6.865], [-2.117, 6.548, 6.876], [-2.132, 4.343, 8.306], [-2.137, 8.656, 8.495], [2.141, 4.417, 8.515], [-6.569, 8.596, 8.521], [-4.332, 7.651, 9.721], [-4.221, 5.098, 9.755], [-0.107, 4.445, 9.99], [-4.404, 12.961, 10.185], [0.282, 2.222, 11.592], [2.855, 3.098, 11.964], [-4.438, 9.231, 12.009], [-3.435, 3.821, 12.026], [-6.348, 6.709, 12.079], [-0.82, 5.693, 12.021], [-1.861, 2.286, 13.792], [-7.86, 8.225, 13.913], [-4.85, 5.264, 13.94], [-2.167, 5.034, 13.967], [-0.294, 6.948, 14.004], [-5.094, 7.881, 14.117], [0.626, 2.054, 14.145], [-3.113, 9.81, 14.156], [2.692, 4.12, 14.173], [-2.69, 7.406, 14.116], [0.288, 4.519, 14.172], [-5.597, 10.346, 14.279], [-0.983, 3.367, 15.914], [-3.391, 3.81, 15.902], [-6.759, 9.124, 15.999], [-1.505, 8.562, 15.959], [-3.829, 6.252, 15.973], [1.401, 5.736, 15.976], [-4.362, 11.477, 16.047], [-6.28, 6.697, 16.012], [-0.508, 0.932, 16.057], [-1.231, 5.969, 16.053], [-4.125, 8.861, 16.153], [1.648, 3.1, 16.139], [0.558, 1.988, 18.111], [-2.36, 4.874, 18.004], [-5.231, 7.746, 18.107], [-0.105, 7.093, 17.996], [-3.021, 10.001, 18.103], [2.761, 4.206, 18.105], [0.2, 4.539, 17.972], [-2.666, 7.424, 18.0], [-5.573, 10.314, 18.039], [-4.857, 5.251, 18.059], [-7.729, 8.157, 18.109], [-1.945, 2.384, 18.052], [1.257, 5.584, 20.01], [-1.629, 8.489, 20.057], [-4.515, 11.371, 20.104], [-3.734, 6.372, 20.044], [-6.623, 9.272, 20.112], [-0.827, 3.498, 20.032], [-3.401, 3.814, 20.019], [-6.293, 6.704, 20.095], [-0.511, 0.924, 20.081], [-4.128, 8.87, 20.072], [1.665, 3.091, 20.069], [-1.237, 5.989, 20.01], [-2.311, 4.873, 22.0], [-5.231, 7.776, 22.073], [0.545, 2.01, 22.062], [-3.012, 9.957, 22.068], [2.769, 4.187, 22.068], [-0.136, 7.082, 21.999], [-2.688, 7.419, 22.104], [-5.565, 10.311, 22.154], [0.232, 4.55, 22.07], [-7.737, 8.147, 22.087], [-1.965, 2.367, 22.004], [-4.831, 5.26, 22.043]]}, "structure_relaxed_in_r2scan": {"lattice_angstrom": [[4.336, 4.336, 0.0], [-8.672, 8.672, 0.0], [2.261, -2.345, 38.568]], "species": ["Ti", "Ti", "Ti", "Ni", "Ga", "Ga", "Ga", "Ni", "Ni", "Ni", "Ni", "Ni", "Ga", "Ga", "Ga", "Ni", "Ni", "Ni", "Ni", "Ni", "Ni", "Ti", "Ti", "Ti", "Ni", "Ga", "Ga", "Sb", "Sb", "Sb", "Sb", "Ga", "Ga", "Ga", "Ga", "Sb", "Sb", "Sb", "Sb", "Ga", "Ga", "Ga", "Ga", "Sb", "Sb", "Sb", "Sb", "Ga", "Ga", "Ga", "Ga", "Sb", "Sb", "Sb", "Sb", "Ga", "Ga", "Ga", "Ga", "Sb", "Sb", "Sb", "Sb", "Ga", "Ga", "Ga", "Ga", "Sb", "Sb", "Sb", "Sb", "Ga", "Ga", "Ga", "Ga", "Sb", "Sb", "Sb", "Sb", "Ga", "Ga", "Ga", "Ga", "Sb", "Ga", "Sb", "Sb", "Sb", "Ga", "Ti", "Ti", "Ti", "Ni", "Ni", "Ni", "Ni", "Ni", "Ni", "Ga", "Ga", "Ga", "Ni", "Ga", "Ni", "Ni", "Ni", "Ni", "Ni", "Ga", "Ga", "Ti", "Ti", "Ti", "Ni", "Ni", "Ni", "Ni", "Ni", "Ni", "Ga", "Ga", "Ga", "Ti", "Ti", "Ti", "Ni", "Ni", "Ni", "Ni", "Ni", "Ni", "Ga", "Ga", "Ga", "Ti", "Ti", "Ti", "Ni", "Ni", "Ni", "Ni", "Ni", "Ni", "Ga", "Ga", "Ga", "Ti", "Ti", "Ti"], "cartesian_positions_angstrom": [[-3.497, 8.342, -14.59], [-0.576, 5.424, -14.536], [2.286, 2.529, -14.524], [-3.111, 5.8, -14.584], [-2.767, 3.273, -14.506], [-5.652, 6.14, -14.533], [0.107, 0.363, -14.464], [-0.932, 7.984, -14.532], [-3.768, 10.939, -14.457], [-6.102, 8.598, -14.447], [1.99, 5.146, -14.422], [-0.325, 2.807, -14.408], [-2.04, 6.874, -12.658], [-4.914, 9.765, -12.598], [0.813, 3.982, -12.568], [-4.5, 7.276, -12.636], [-1.623, 4.37, -12.569], [3.291, 3.58, -12.531], [0.439, 6.485, -12.557], [1.243, 1.47, -12.571], [-2.476, 9.348, -12.591], [-4.132, 4.764, -12.558], [-7.188, 7.644, -12.399], [-1.278, 1.739, -12.368], [-0.902, 7.97, -10.675], [-0.912, 5.579, -10.579], [-3.309, 8.065, -10.616], [-5.693, 6.179, -10.547], [-2.654, 3.235, -10.422], [2.423, 3.71, -10.091], [-6.741, 9.519, -10.05], [0.113, 4.415, -8.609], [-4.494, 8.705, -8.558], [-0.221, 8.563, -8.476], [0.01, 0.069, -8.327], [-0.038, 2.291, -6.926], [0.014, 6.454, -6.861], [-4.35, 6.493, -6.968], [-4.298, 10.828, -6.918], [-6.504, 6.504, -5.366], [2.168, 2.168, -5.366], [-2.168, 2.168, -5.366], [-2.168, 6.504, -5.366], [-6.504, 8.672, -3.833], [2.168, 4.336, -3.833], [-2.168, 4.336, -3.833], [-2.168, 8.672, -3.833], [-4.336, 4.336, -2.3], [-4.336, 8.672, -2.3], [0.0, 0.0, -2.3], [0.0, 4.336, -2.3], [-4.336, 6.504, -0.766], [-4.336, 10.84, -0.766], [0.0, 2.168, -0.766], [0.0, 6.504, -0.766], [-2.168, 2.168, 0.766], [-2.168, 6.504, 0.766], [-6.504, 6.504, 0.766], [2.168, 2.168, 0.766], [-2.168, 4.336, 2.3], [-2.168, 8.672, 2.3], [-6.504, 8.672, 2.3], [2.168, 4.336, 2.3], [0.0, 0.0, 3.833], [0.0, 4.336, 3.833], [-4.336, 4.336, 3.833], [-4.336, 8.672, 3.833], [0.0, 2.168, 5.366], [0.0, 6.504, 5.366], [-4.336, 6.504, 5.366], [-4.336, 10.84, 5.366], [-6.541, 6.481, 6.912], [2.156, 2.168, 6.986], [-2.173, 2.135, 6.861], [-2.119, 6.547, 6.876], [-2.135, 4.33, 8.302], [-2.135, 8.663, 8.503], [2.112, 4.406, 8.516], [-6.57, 8.596, 8.523], [-4.319, 7.63, 9.684], [-4.219, 5.095, 9.753], [-0.138, 4.452, 10.027], [-4.415, 12.996, 10.163], [0.305, 2.219, 11.597], [2.84, 3.127, 11.979], [-4.421, 9.194, 12.07], [-3.392, 3.784, 11.984], [-6.336, 6.696, 12.048], [-0.91, 5.755, 12.031], [-1.898, 2.313, 13.812], [-7.84, 8.248, 13.899], [-4.818, 5.237, 13.958], [-2.189, 5.011, 13.961], [-0.273, 6.965, 13.988], [-5.181, 7.815, 14.15], [0.605, 2.061, 14.144], [-3.03, 9.88, 14.186], [2.711, 4.146, 14.182], [-2.704, 7.423, 14.109], [0.29, 4.525, 14.129], [-5.584, 10.342, 14.274], [-0.958, 3.388, 15.9], [-3.385, 3.807, 15.92], [-6.751, 9.134, 15.982], [-1.516, 8.537, 15.994], [-3.808, 6.272, 16.009], [1.385, 5.706, 15.962], [-4.387, 11.485, 16.043], [-6.281, 6.697, 16.074], [-0.5, 0.94, 16.053], [-1.23, 5.971, 16.01], [-4.114, 8.852, 16.116], [1.649, 3.094, 16.12], [0.573, 1.981, 18.088], [-2.323, 4.891, 17.986], [-5.176, 7.779, 18.108], [-0.135, 7.08, 17.972], [-3.047, 9.954, 18.097], [2.78, 4.191, 18.077], [0.21, 4.536, 17.981], [-2.661, 7.421, 18.014], [-5.567, 10.31, 18.035], [-4.846, 5.249, 18.057], [-7.713, 8.149, 18.095], [-1.944, 2.385, 18.017], [1.293, 5.621, 19.989], [-1.62, 8.482, 20.046], [-4.509, 11.382, 20.085], [-3.735, 6.37, 20.046], [-6.627, 9.271, 20.087], [-0.86, 3.466, 20.008], [-3.4, 3.819, 20.004], [-6.288, 6.701, 20.07], [-0.508, 0.922, 20.069], [-4.121, 8.874, 20.092], [1.664, 3.102, 20.043], [-1.226, 5.98, 20.01], [-2.318, 4.893, 22.0], [-5.225, 7.76, 22.076], [0.567, 2.029, 22.047], [-3.026, 9.988, 22.07], [2.763, 4.162, 22.068], [-0.132, 7.071, 21.993], [-2.681, 7.432, 22.088], [-5.566, 10.306, 22.118], [0.236, 4.553, 22.013], [-7.734, 8.159, 22.063], [-1.956, 2.365, 22.015], [-4.839, 5.252, 22.033]]}}], "notes_on_the_results": {"notes": ["the search could add or remove atoms at the chemical potentials given, as if from a reservoir, and the interface energy includes what that gained; had the two crystals been their only source, with pure elements left over, the same cells would give 0.99 J/m², or less if those elements reacted in turn", "the calculated gap is 0.2 to 0.4 eV narrower than the measured one"]}, "run_times": ["structure search with the learned potential PET-MAD, 3 runs (71 to 152 atoms): 465 to 1,278 s each on 16 vCPUs (AMD EPYC).", "r²SCAN relaxation in our DFT code, 2 runs (71 to 149 atoms): 128 to 201 s each on 16 vCPUs (AMD EPYC, Intel Xeon).", "r²SCAN single point in our DFT code (71 atoms): 179 s on 16 vCPUs (AMD EPYC).", "r²SCAN single point in our DFT code (149 atoms): 185 s on 16 vCPUs (AMD EPYC)."]}